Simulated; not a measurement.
{"formula": "AgGa2Te4", "space_group": "P-42m", "property": "plasma frequency and Fermi velocity", "method": {"name": "r²SCAN+rVV10", "program": "The DFT code and BoltzTraP2 26.3.1", "known_error": "In our tests on 28 metals, its plasma frequencies missed the measured ones by 13% in the median and were mostly too high, most of all in the magnets Fe and FeSn, at 1.7 and 2.6 times the measured."}, "notes": ["BoltzTraP2 interpolated the bands from 100 irreducible k-points. The sums over the Fermi surface are at 300 K, without spin–orbit coupling. The plasma frequency is Drude's, unscreened. All electrons are taken to have one mean free path λ, which isn't calculated. Correlations that make electrons heavier are left out."], "structure": {"cell": {"a": 5.732, "c": 6.582}, "sites": [["Ag", "1a", 0, 0, 0], ["Ga", "2f", 0.5, 0, 0.5], ["Te", "4n", 0.2715, 0.2715, 0.2487]], "relaxed_in": "r²SCAN+rVV10", "starting_structure": "a calculated one from the Alexandria database"}, "values": {"plasma_frequency_eV": 2.71, "rms_fermi_velocity_1e5_m_per_s": 4.44, "resistivity_times_mean_free_path_1e-16_ohm_m2": 31.0, "lowest_plasma_frequency_eV": 1.28, "highest_plasma_frequency_eV": 3.19, "resistivity_times_mean_free_path_along_best_axis_1e-16_ohm_m2": 23.3, "resistivity_times_mean_free_path_along_worst_axis_1e-16_ohm_m2": 91.4}, "ground_state": {"method": "r²SCAN+rVV10", "program": "dft", "energy_above_hull_meV_per_atom": 47, "magnetic_order": "none"}, "notes_on_the_results": {"notes": ["The plasma frequency is 3.19 eV in the ab plane and 1.28 along c, with a root mean square of 2.71. On their own k-mesh, these sums have 0.44 states per eV and atom at the Fermi level.", "The resistivity times λ is 23.3 × 10⁻¹⁶ Ω m² in the ab plane and 91.4 along c, with a harmonic mean of 31.0."]}, "run_times": {"this_property": ["r²SCAN+rVV10 single point with band energies (7 atoms, 200 k-points, bands at 45 k-points): 18 s on 4 vCPUs (AMD EPYC).", "r²SCAN+rVV10 single point with band energies, 2 runs (7 atoms, 200 k-points): 10 s (bands at 100 k-points) and 15 s (bands at 320 k-points) on 16 vCPUs (AMD EPYC).", "BoltzTraP2, band interpolation and Boltzmann transport, 2 runs (7 atoms, 3 bands): 2 s (45 irreducible k-points) and 2 s (100 irreducible k-points) on 4 vCPUs (AMD EPYC).", "Together these used 8.1 vCPU-minutes."]}}